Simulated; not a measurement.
{"formula": "BaTiO3", "space_group": "Pm-3m", "property": "core-level binding energy in X-ray photoemission", "of": {"line": "Ba 3d5/2"}, "method": {"name": "HSE06 without the valence electrons' spin–orbit coupling, with a core electron taken out of one atom in a supercell of 80 atoms, and the valence electrons relaxed (ΔSCF)", "program": "dft", "known_error": "In our tests without moments, this calculation in HSE06 put 15 measured lines of elements past Ti too low by 0.4 to 2.8 eV, and in our runs it put the 3d lines of Ba and Cs about 5 eV below estimates that add r²SCAN's shift to the metal's measured line, so only differences between one element's crystals should be set against measurements."}, "notes": ["The hole leaves the supercell charged. The DFT code adds 0.34 eV for its periodic images, with the electrons' permittivity of 6.0 that it gives in r²SCAN.", "Counted from the valence band's top, an energy tells as much of that top as of the atom's charge, and a spectrum that is counted from the Fermi level would lie higher.", "The energies are the calculation's own, with no measured line to set their scale. In the supercell, the DFT code's search for a lower state of the electrons was off. Satellites, vibrations and surfaces are left out.", "The remaining notes are on the crystal's structure and ground state.", "A measured crystal that otherwise matches it is reported with a distortion to a lower symmetry, which the calculated one lacks.", "The crystal lies 9 meV per atom above another structure of this formula, a measured one (COD 9016624) in space group R3m.", "A real form can lie above another if it is made at high pressure or temperature. DFT can also misrank two forms, as r²SCAN puts rutile above anatase, and hcp Co above bcc.", "The gap in r²SCAN is typically 20 to 30% too narrow, by our tests."], "structure": {"cell": {"a": 3.994}, "sites": [["Ba", "1a", 0, 0, 0], ["Ti", "1b", 0.5, 0.5, 0.5], ["O", "3c", 0, 0.5, 0.5]], "relaxed_in": "r²SCAN", "starting_structure": "a calculated one from the Materials Project"}, "values": {"binding_energy_from_the_valence_band_top_eV": 772.23, "counted_from": "the valence band's top"}, "ground_state": {"method": "r²SCAN", "program": "dft", "energy_above_hull_meV_per_atom": 9, "magnetic_order": "none"}, "notes_on_the_results": {"notes": ["The same calculation in plain r²SCAN gives 775.88 eV. Part of that difference is the core's own, and alike in all of the element's crystals."]}, "run_times": {"this_property": ["HSE06 single point (5 atoms, 128 k-points): 7 s on 16 vCPUs (AMD EPYC).", "r²SCAN DFPT permittivity and Born charges with their ground state (5 atoms, 250 k-points, 250-point k-mesh for the density and further k-points of its own for the field's response): 7 s on 4 vCPUs (AMD EPYC).", "pydefect, image-charge correction: 1 s on 4 vCPUs (AMD EPYC).", "HSE06 ΔSCF core-level binding energy from a ground state and a spin-polarised core-hole run (80 atoms, 2×2×2 k-mesh): 9.8 min on 32 vCPUs (AMD EPYC).", "r²SCAN single point (5 atoms, 128 k-points): 3 s on 4 vCPUs (AMD EPYC).", "r²SCAN ΔSCF core-level binding energy from a ground state and a spin-polarised core-hole run (80 atoms, 2×2×2 k-mesh): 55 s on 16 vCPUs (AMD EPYC).", "Together these used 5.5 vCPU-hours."]}}